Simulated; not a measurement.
{"formula": "HfPt3", "space_group": "P6_3/mmc", "property": "optical response and colour of a metal", "method": {"name": "r²SCAN", "program": "dft", "known_error": "In our tests on 21 metals, its reflectance near 633 nm missed the measured one by 4 percentage points in the median, but by 19 to 28 in copper, TiN and AuAl₂, and in an earlier test by 38 in VN."}, "notes": ["The spectrum is that of independent particles, without local fields or spin–orbit coupling. The free electrons' damping isn't calculated, but taken as 0.1 eV. The transitions between bands are smeared by 0.1 eV, and their lifetimes, which would smooth peaks and dips, are left out.", "A reflectance is a flat surface's at normal incidence, and the colour is that of its mirror reflection in daylight. They and ε are means over polarisations. The film is free-standing and has that mean ε, and the sunlight is AM1.5G. The sphere is far smaller than the wavelength, and a value for a range is a mean over photon energy. The dip is the lowest clear local minimum from 390 to 750 nm, and its place is only rough.", "The lowest plasmon is taken as the first energy at which ε₁ rises through zero with an ε₂ under 2, or under 5 if that zero is sharp. The strongest peak of energy loss can lie far higher. Over 8 eV ε₁ often grazes zero, so the plasmon can be many eV wide, and another zero could have counted. Its energy hasn't been tested against measurement."], "structure": {"cell": {"a": 5.667, "c": 9.258}, "sites": [["Hf", "2a", 0, 0, 0], ["Hf", "2c", "1/3", "2/3", 0.25], ["Pt", "6g", 0.5, 0, 0], ["Pt", "6h", 0.8304, 0.6608, 0.25]], "relaxed_in": "r²SCAN", "starting_structure": "a measured one from the Crystallography Open Database"}, "values": {"unscreened_plasma_energy_of_free_electrons_eV": 2.06, "least_unscreened_plasma_energy_over_polarisations_eV": 1.86, "polarisation_of_plasmon_and_onset": "along c", "lowest_plasmon_eV": 13.43, "interband_onset_eV": null, "reflectance_percent": {"450 nm": 54, "550 nm": 53, "633 nm": 56, "650 nm": 55}, "permittivity_at_633_nm": {"ε1": 17, "ε2": 30}, "dip_in_reflectance": {"wavelength_nm": 480, "reflectance_percent": 52}, "interband_ε2": {"0.5 eV": 12, "0.75 eV": 18, "1 eV": 22, "1.25 eV": 24, "1.5 eV": 29, "2 eV": 30, "3 eV": 29, "5 eV": 12}, "colour_CIELAB": {"L*": 78, "a*": 2, "b*": 0, "C*": 2}, "sunlight_absorbed_by_an_opaque_piece_percent": 46, "daylight_through_a_10_nm_film_percent": 15, "width_of_hyperbolic_range_eV": 0.0, "absorption_of_a_small_sphere_in_water_um2_per_um3": {"400 to 700 nm": 7.4, "700 to 1350 nm": 2.3}, "mean_interband_ε2_from_800_to_2500_nm": 22}, "ground_state": {"method": "r²SCAN", "program": "dft", "energy_above_hull_meV_per_atom": 0, "magnetic_order": "none"}, "notes_on_the_results": {"notes": ["The free electrons' plasma energy is 2.06 eV (1.9 across c and 2.4 along c). The plasmon is given for light polarised along c, where the crystal conducts best. That polarisation's ε₁ first rises through zero at 0.31 eV, but with an ε₂ of 33 that is too damped to count as a plasmon. The lowest zero that is sharp, or has little loss, is the plasmon at 13.43 eV.", "Up to 8 eV, the mean ε₂ of the transitions between bands has local peaks of 30 at 1.7 eV and 29 at 3.0 eV. For light polarised along c, the ε₂ of the transitions between bands is already over 1 at 0.3 eV, the lowest energy that is looked at, so no onset is given. A clear window, in which it stays under 1 just above the plasmon, is looked for only where the plasmon lies under 5 eV.", "The absorption of a small sphere of it in water has no strong, clear peak between 0.5 and 5 eV, but rises to 45 μm² per μm³ by 5 eV. The sphere's plasmon needs ε₁ near −3.5 and a small ε₂.", "From 4.13 eV to 4.70 eV, ε₁ is negative for one polarisation and positive for another, and that is the widest of several such stretches. But to count as hyperbolic it has to be larger in size than ε₂ in both, and no such range is 0.05 eV wide. Within that stretch it comes nearest at 4.60 eV, where ε is −5.2 + 13i across c and 1.5 + 15i along c."]}, "run_times": {"this_property": ["r²SCAN single point with independent-particle optics (16 atoms, 320 k-points, 158 empty bands): 74 min on 4 vCPUs (AMD EPYC)."]}}